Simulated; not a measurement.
{"formula": "Ac(OH)3", "space_group": "P6_3/m", "property": "band gap under pressure", "method": {"name": "r²SCAN, from cells of slightly less and more volume with the shape and atoms relaxed, at 0 K", "program": "dft", "known_error": "In our tests of r²SCAN on nine mostly stiff crystals without moments, the gap's dE/d ln V was on average 1.0 eV from the measured one and its dE/dP 7 meV per GPa, though a soft crystal's error per GPa can be many times that."}, "notes": ["The slopes leave out spin–orbit coupling, which can change them.", "The remaining notes are on the crystal's structure and ground state.", "The gap in r²SCAN is typically 20 to 30% too narrow, by our tests."], "values": {"gap_slope_with_pressure_meV_per_GPa": 51.4, "gap_slope_with_log_volume_eV": -2.66, "least_direct_gap_slope_with_log_volume_eV": -2.66, "hydrostatic_bulk_modulus_GPa": 51.8}, "structure": {"cell": {"a": 6.736, "c": 4.01}, "sites": [["Ac", "2c", "1/3", "2/3", 0.25], ["O", "6h", 0.3906, 0.0819, 0.25], ["H", "6h", 0.2755, 0.1267, 0.25]], "relaxed_in": "r²SCAN", "starting_structure": "a guess, made by putting other elements into another crystal's structure, and relaxing or resizing it with learned potentials"}, "ground_state": {"method": "r²SCAN", "program": "dft", "energy_above_hull_meV_per_atom": 0, "band_gap_eV": 3.98, "band_gap_with_spin_orbit_eV": 3.95, "magnetic_order": "none"}, "notes_on_the_results": {"notes": ["With 2% less and more volume (steps of 0.02 in ln V), and the shape and atoms relaxed, the pressure changes by +1.08 and −1.00 GPa, which is a bulk modulus of 51.8 GPa. Each 1% of volume changes a by 0.42% and c by 0.15%.", "The r²SCAN gap changes by +55 meV when squeezed and by −51 meV when stretched, so dE/d ln V is −2.66 eV and dE/dP is 51.4 meV per GPa.", "The gap stays direct, so the least direct gap has nearly the same slope."]}, "run_times": {"this_property": ["r²SCAN relaxation in a fixed cell, 5 runs (14 atoms, 324 k-points): from 7 s (1 step) to 32 s (7 steps) on 16 vCPUs (Intel Xeon), summing to 87 s.", "r²SCAN single point with band energies, 3 runs (14 atoms, 96 k-points): from 18 s (bands at 53 k-points) to 19 s (bands at 52 k-points) on 4 vCPUs (Intel Xeon), summing to 55 s.", "Together these used 27 vCPU-minutes."]}}